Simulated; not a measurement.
{"formula": "Cs3Tl2InCl6", "space_group": "C2/m", "property": "band gap", "method": {"name": "HSE06, without phonons or spin–orbit coupling, but for the values that name the coupling", "program": "our DFT code", "known_error": "In our tests on 150 semiconductors to which it gave 1 to 4 eV, HSE06 missed the measured gap by 0.3 eV on average, and was up to about 1 eV too narrow in ionic ones."}, "notes": ["The change that spin–orbit coupling makes to the gap is from HSE06 made self-consistent with it.", "In our tests on five halides of Tl or Pb, HSE06's gap with the coupling was 0.4 to 1.0 eV narrower than the measured one.", "Coordinates of k are in the reciprocal axes of the conventional cell."], "values": {"band_gap_eV": 3.73, "gap_type": "direct", "valence_top_at": "zone-boundary point k = (0, 0, 0.5)", "conduction_bottom_at": "zone-boundary point k = (0, 0, 0.5)", "least_direct_gap_eV": 3.73, "band_gap_with_spin_orbit_eV": 3.6, "least_direct_gap_with_spin_orbit_eV": 3.6}, "structure": {"cell": {"a": 8.164, "b": 14.141, "c": 8.044, "beta": 109.77}, "sites": [["Cs", "2a", 0, 0, 0], ["Cs", "4g", 0, 0.3333, 0], ["Tl", "4h", 0, 0.1667, 0.5], ["In", "2d", 0, 0.5, 0.5], ["Cl", "4i", 0.2429, 0, 0.7267], ["Cl", "8j", 0.2419, 0.3337, 0.7267]], "relaxed_in": "r²SCAN+rVV10", "starting_structure": "a calculated one from the Alexandria database"}, "ground_state": {"method": "r²SCAN+rVV10", "program": "our DFT code", "energy_above_hull_meV_per_atom": 76, "band_gap_eV": 3.1, "band_gap_with_spin_orbit_eV": 2.97, "magnetic_order": "none"}, "repeats": [{"of": "relaxation and ground state", "report": ["VASP relaxed Cs₃Tl₂InCl₆ again in r²SCAN+rVV10, from our DFT code's structure but with its own starting spins, with VASP's own PAW files and energies of the elements. Our DFT code's values are in brackets.", "It has space group C2/m, with a = 8.166 Å (8.164 Å), b = 14.145 Å (14.141 Å), c = 8.047 Å (8.044 Å), β = 109.77° (109.77°).", "Formation energy: −1.682 eV per atom (−1.685).", "Volume: 36.45 Å³ per atom (36.41).", "Gap in HSE06: 3.73 eV (3.73).", "Gap in r²SCAN+rVV10: 3.11 eV (3.10).", "For the gap, VASP ran HSE06 on a coarse k-mesh. Its gap is corrected by the change in our DFT code's from that mesh to the ground state's, which is under 0.01 eV."], "run_times": {"this_calculation": ["The learned potential PET-OMat, finite-difference Hessian to precondition DFT's relaxation, 2 runs (12 atoms): 8 to 13 s each on 4 vCPUs.", "Our DFT code, HSE06 single point with band energies (12 atoms, 6 k-points, bands at 1 k-point): 11 s on 16 vCPUs (Intel Xeon)."]}}], "run_times": {"this_property": ["Our DFT code, HSE06 single point with band energies, 2 runs (12 atoms): 19 s (8 k-points, bands at 2 k-points) and 20 s (18 k-points, bands at 5 k-points) on 16 vCPUs (Intel Xeon).", "Our DFT code, HSE06+SOC single point with band energies (12 atoms, 8 k-points, bands at 2 k-points): 2.3 min on 16 vCPUs (Intel Xeon).", "Together these used 47 vCPU-minutes."]}}